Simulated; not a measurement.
{"material": "KSbO₃/AgTa₀.₂₅Nb₀.₇₅O₃ on NdScO₃(001)", "family": "junctions of perovskite oxides", "design": {"substrate": "NdScO3", "face": "001", "first": "KSbO3", "second": "AgTa0.25Nb0.75O3"}, "method": "PAW at 520 eV. Each layer is relaxed in r²SCAN as a strained bulk crystal. Its band edges are those of a dielectric-dependent hybrid, which is PBE0 with its share of exact exchange set once to the inverse of the layer's electronic permittivity in r²SCAN. r²SCAN adds the shifts from a finer k-mesh and from spin–orbit coupling. The potentials at the atoms of an r²SCAN superlattice line up the two layers, whose middles are held while the interfaces relax, and the barriers are the mean of its two interfaces'.", "check_against_measurements": {"summary": "The barrier for holes was compared with five measured junctions (Schafranek et al., 2011; Treske et al., 2015; Baniecki et al., 2017; Kim et al., 2019; Hoffmann et al., 2026), which are too few for a verdict. Two of the five are photoemission values that their authors think 0.3 and 0.4 eV too small, and two more junctions were left out since laboratories disagree. Its mean error was 0.58 eV in a value, more than the measured values' mean size of 0.34 eV, and 0.43 eV in a change between two junctions, which beats predicting no change (0.73 eV) only through one of the five. Two barriers calculated as 1.1 eV were measured as 0.16 and 0.30 eV, and one calculated as −0.54 eV as 0.15 eV. HSE06, which hadn't been chosen beforehand, did better on the same five, with 0.37 eV in a value and 0.16 eV in a change. The barrier for electrons did worse than predicting no change, with a mean error of 1.2 eV on six junctions, whose values were derived from valence offsets and gaps, or from tunnelling fits that their authors call underestimates (Kim et al., 2017 and 2019; Cho et al., 2021). Alloys and the gaps are unchecked.", "properties": {"barrier for holes": {"bar": "missed, with too few cases, an error in a change of 0.43 eV, against a bar of 0.35 and 0.73 for predicting no change, and an error in a value of 0.58 eV, against a bar of 0.17", "least_change_taken_as_resolved": "0.75 eV"}}, "failed": {"barrier for electrons": "an error in a change of 0.83 eV, against a bar of 0.13 and 0.27 for predicting no change"}}, "no_result": "A layer has next to no gap in r²SCAN, so it has no permittivity to set the hybrid by.", "run_times": ["r²SCAN relaxation of a strained layer in the DFT code, 4 runs (20 atoms): 24 to 127 s each on 16 vCPUs (AMD EPYC, Intel Xeon).", "r²SCAN bands and permittivity of a strained layer in the DFT code, with no result: 9 s on 16 vCPUs (AMD EPYC).", "r²SCAN bands and permittivity of a strained layer in the DFT code (20 atoms): 302 s on 16 vCPUs (Intel Xeon).", "r²SCAN relaxation of the superlattice (120 atoms): 583 s on 16 vCPUs (Intel Xeon)."]}